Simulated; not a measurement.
{"formula": "BaMg4Cu", "space_group": "Pmma", "property": "plasma frequency and Fermi velocity", "method": {"name": "r²SCAN", "program": "The DFT code and BoltzTraP2 26.3.1", "known_error": "In our tests on 28 metals, its plasma frequencies missed the measured ones by 13% in the median and were mostly too high, most of all in the magnets Fe and FeSn, at 1.7 and 2.6 times the measured."}, "notes": ["BoltzTraP2 interpolated the bands from 2040 irreducible k-points. The sums over the Fermi surface are at 300 K, without spin–orbit coupling. The plasma frequency is Drude's, unscreened. All electrons are taken to have one mean free path λ, which isn't calculated. Correlations that make electrons heavier are left out."], "structure": {"cell": {"a": 8.936, "b": 4.31, "c": 8.22}, "sites": [["Ba", "2e", 0.25, 0, 0.4125], ["Mg", "2a", 0, 0, 0], ["Mg", "2f", 0.25, 0.5, 0.0453], ["Mg", "4j", 0.0706, 0.5, 0.7299], ["Cu", "2e", 0.25, 0, 0.8262]], "relaxed_in": "r²SCAN", "starting_structure": "a calculated one from the Alexandria database"}, "values": {"plasma_frequency_eV": 3.84, "rms_fermi_velocity_1e5_m_per_s": 4.74, "resistivity_times_mean_free_path_1e-16_ohm_m2": 18.3, "lowest_plasma_frequency_eV": 2.37, "highest_plasma_frequency_eV": 4.8, "resistivity_times_mean_free_path_along_best_axis_1e-16_ohm_m2": 12.5, "resistivity_times_mean_free_path_along_worst_axis_1e-16_ohm_m2": 36.0}, "ground_state": {"method": "r²SCAN", "program": "dft", "energy_above_hull_meV_per_atom": 34, "magnetic_order": "none"}, "notes_on_the_results": {"notes": ["The plasma frequency is 4.80 eV along b, 3.96 along a and 2.37 along c, with a root mean square of 3.84. On their own k-mesh, these sums have 0.66 states per eV and atom at the Fermi level.", "The resistivity times λ is 12.5 × 10⁻¹⁶ Ω m² along b, 17.9 along a and 36.0 along c, with a harmonic mean of 18.3."]}, "run_times": {"this_property": ["r²SCAN single point with band energies, 10 runs (12 atoms, 160 k-points): from 13 s (bands at 60 k-points) to 35 s (bands at 1,020 k-points) on 16 vCPUs (AMD EPYC), summing to 3.6 min.", "BoltzTraP2, band interpolation and Boltzmann transport, 5 runs (12 atoms, 7 bands): from 4 s (60 irreducible k-points) to 28 s (2,040 irreducible k-points) on 4 vCPUs (AMD EPYC), summing to 50 s.", "Together these used 61 vCPU-minutes."]}}